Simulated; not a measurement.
{"formula": "Cu2Ga2Se3S", "space_group": "C2", "property": "surface energy and band edges", "of": {"face": "(0 0 1)", "terminations": ["Se, with Ga at 0.67 Å beneath it as cut", "Cu, with Se at 0.73 Å beneath it as cut"]}, "method": {"name": "r²SCAN on a slab, with HSE06 for the band edges that are marked so", "program": "dft", "known_error": "In our tests on ten faces, ionisation energies were on average 0.4 eV off in HSE06 and 0.8 in r²SCAN, and up to 1.1 and 1.7 too low (MgO), and seven faces' affinities 0.3 and 0.4 eV off on average, and up to 0.9 and 1.2; the surface energy is untested."}, "notes": ["The cut breaks 5.9 Cu–Se (2.41 to 2.42 Å), 2.9 Cu–S (2.27 Å) and 2.9 Ga–Se (2.43 Å) bonds per nm², for the two new faces together.", "The slab's two sides differ, so its energy and stress are their means, and any pair of numbers is in the order of the terminations.", "The slab is bare and stoichiometric. A learned potential (PET-OMat) chose its cut and starting positions, from which r²SCAN relaxed it, with its middle held. A reconstruction may have been missed.", "The remaining notes are on the crystal's structure and ground state.", "r²SCAN puts Cu's and Ag's filled d levels too high, so such a compound's gap is typically 0.6 to 1.1 eV too narrow, and can close."], "caution": "Some of these results are doubtful; see the notes after them.", "values": {"mean_surface_energy_J_per_m2": 0.49, "ionisation_energy_eV": [5.16, 5.02], "electron_affinity_eV": [4.43, 4.28], "ionisation_energy_hse06_eV": [5.71, 5.58], "electron_affinity_hse06_eV": [4.17, 4.04], "mean_tensile_surface_stress_averaged_over_directions_N_per_m": 0.0, "outer_atoms_move_out_from_slab_middle_A": [{"Se": 0.01}, {"Cu": -1.01}]}, "structure": {"cell": {"a": 12.236, "b": 5.542, "c": 5.526, "beta": 116.53}, "sites": [["Cu", "4c", 0.1177, 0, 0.8518], ["Ga", "4c", 0.1232, 0.4804, 0.3787], ["Se", "2a", 0, 0.7396, 0], ["Se", "4c", 0.2502, 0.735, 0.7568], ["S", "2b", 0, 0.2409, 0.5]], "relaxed_in": "r²SCAN", "starting_structure": "a calculated one from the Open Quantum Materials Database", "slab": {"atoms": 40, "thickness_A": 24.7, "surface_cell": {"a": 5.54, "b": 6.72, "gamma": 114.4}}}, "ground_state": {"method": "r²SCAN", "program": "dft", "energy_above_hull_meV_per_atom": 4, "magnetic_order": "none"}, "notes_on_the_results": {"notes": ["Relaxing moves Cu atoms by up to 1.2 Å, so the values are of a face that has rearranged, and may no longer end as it was cut."]}, "run_times": {"this_property": ["The learned potential PET-OMat, first guess at the structure, which DFT may not use (8 atoms): 9 s on 4 vCPUs (AMD EPYC).", "The learned potential PET-OMat, screening and relaxations of candidate slabs, 3 runs (at most 128 atoms): from 40 s (1 face) to 2.8 min (15 faces) on 16 vCPUs (Intel Xeon), summing to 4.1 min.", "r²SCAN single point, 15 runs (cell with vacuum): from 29 s (24 atoms, 25 k-points) to 86 s (40 atoms, 25 k-points) on 16 vCPUs (AMD EPYC), summing to 14 min.", "r²SCAN single point, 8 runs: from 35 s (8 atoms, 210 k-points) to 43 s (24 atoms, 9 k-points, cell with vacuum) on 4 vCPUs (AMD EPYC), summing to 5.2 min.", "r²SCAN relaxation in a fixed cell, 10 runs (16 k-points, cell with vacuum): from 27 s (24 atoms, 4 steps) to 66 s (40 atoms, 6 steps) on 16 vCPUs (AMD EPYC), summing to 7.8 min.", "r²SCAN single point with band energies, 5 runs (40 atoms, cell with vacuum): from 85 s (25 k-points, bands at 20 k-points) to 1.8 min (30 k-points, bands at 29 k-points) on 16 vCPUs (AMD EPYC), summing to 8.4 min.", "r²SCAN single point with band energies, 2 runs (8 atoms, bands at 1 k-point): 16 s (135 k-points) and 17 s (5×5×5 k-mesh) on 4 vCPUs (AMD EPYC).", "HSE06 single point (8 atoms, 5×5×5 k-mesh): 66 s on 16 vCPUs (Intel Xeon).", "HSE06 single point, 5 runs (24 atoms, 9 k-points, cell with vacuum): 9.2 to 11 min each on 16 vCPUs (AMD EPYC), summing to 50 min.", "Together these used 23 vCPU-hours.", "These runs were for 5 cuts of its faces together."]}}